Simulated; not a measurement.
{"formula": "NdIrIn2", "space_group": "Cmcm", "property": "surface energy and work function", "of": {"face": "(0 1 0)", "termination": "Nd, with 2 In at 0.80 Å beneath it as cut"}, "method": {"name": "r²SCAN on a slab", "program": "our DFT code", "known_error": "In our r²SCAN tests, work functions were 0.2 eV too low on average and up to 0.7 (37 faces of 16 crystals), and five elements' mean surface energies within 21% of measurement; compounds' are untested."}, "notes": ["The surface stress is rough: in our test on one face of a metal, it went from 0.8 to 1.9 N/m with the mesh and the thickness.", "The cut breaks 22.9 Nd–In (3.52 Å), 5.7 In–In (3.15 Å) and 5.7 Nd–Ir (2.99 Å) bonds per nm², for the two new faces together.", "The slab is bare and stoichiometric. A learned potential (PET-OMat) chose its cut and starting positions, from which r²SCAN relaxed it. A reconstruction may have been missed, and no other thickness was tried.", "The values leave out spin–orbit coupling.", "The remaining notes are on the crystal's structure and ground state.", "Nd is calculated as trivalent, with its 4f electrons held in the core, so their moment and levels are left out. Its PAW file is pslibrary's, regenerated with an added f projector that was set by agreement with VASP.", "The ground state's values with spin–orbit coupling are our DFT code's without it, plus the changes that VASP finds in r²SCAN, since our DFT code can't add it with our PAW files that hold 4f electrons in the core."], "structure": {"cell": {"a": 4.402, "b": 10.41, "c": 7.951}, "sites": [["Nd", "4c", 0, 0.0694, 0.25], ["Ir", "4c", 0, 0.7817, 0.25], ["In", "8f", 0, 0.3539, 0.0517]], "relaxed_in": "r²SCAN", "starting_structure": "a calculated one from the Materials Project", "slab": {"atoms": 24, "thickness_A": 15.6, "surface_cell": {"a": 4.4, "b": 7.95, "gamma": 90.0}}}, "values": {"surface_energy_J_per_m2": 0.93, "work_function_eV": 3.15, "tensile_surface_stress_averaged_over_directions_N_per_m": 1.1, "outer_atoms_move_out_from_slab_middle_A": {"Nd": -0.21}}, "ground_state": {"method": "r²SCAN", "program": "our DFT code", "energy_above_hull_meV_per_atom": 0, "magnetic_order_without_4f_moments": "none"}, "run_times": {"this_property": ["The learned potential PET-OMat, first guess at the structure, which DFT may not use (8 atoms): 11 s on 4 vCPUs (AMD EPYC).", "The learned potential PET-OMat, screening and relaxations of candidate slabs, 3 runs (at most 112 atoms): from 22 s (1 face) to 2.3 min (14 faces) on 16 vCPUs (AMD EPYC), summing to 3.1 min.", "Our DFT code, r²SCAN relaxation in a fixed cell, 3 runs (cell with vacuum): from 21 s (16 atoms, 81 k-points, 4 steps) to 50 s (40 atoms, 20 k-points, 6 steps) on 16 vCPUs (AMD EPYC), summing to 1.8 min.", "Our DFT code, r²SCAN single point, 6 runs: from 14 s (8 atoms, 1,183 k-points) to 55 s (40 atoms, 42 k-points, cell with vacuum) on 16 vCPUs (AMD EPYC), summing to 2.7 min.", "Together these used 2.1 vCPU-hours.", "These runs were for 3 cuts of its faces together."]}}